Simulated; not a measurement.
{"series": "Selective deposition: HexSH [hexanethiol] on each surface", "what_changes": "the surface", "about": "These values are gathered from the members' own records, and the series may have further members that aren't given here. A pair of members is compared in the methods that have both. The methods disagree on it if two put it in opposite orders, each by more than any stated margin, and it's otherwise too close to tell if one is within that margin. Signs are counted likewise. A percentage is null where the mean size is within the margin. Agreement between methods doesn't show that they're right.", "quantities": [{"quantity": "the whole molecule's adsorption energy, in eV", "methods_and_checks": ["Plane-wave PAW DFT on slabs in the DFT code. Learned potentials proposed the structures, r²SCAN+rVV10 converged them, and any other method is a single point on those. Energies have no zero-point terms. The fastest of the searched reactions is taken for each member, by transition-state theory at 250 °C and 10 Pa, so its sort can change along the series. No rate can exceed the gas's collisions with a site. A star marks what is bound to the surface, and an amorphous face is one small patch, whose sites may not be typical. A product can fall back until its by-product leaves, or until a further step uses it up, which is assumed to take a second. An H atom that splits off an arriving molecule on a metal is assumed not to return. This method's transition states missed our check against measurements: r²SCAN+rVV10 put 18 of 19, mostly of small molecules on silicon and metals, lower against the gas than experiments do, and was off by 0.38 eV on average (76% of their mean size, or 3.7 decades in a rate at 250 °C), and rev-vdW-DF2 by 0.30 eV (59%). A second check judged r²SCAN+rVV10's mean errors by pass marks that we fixed beforehand. Its measurements are mostly of small molecules, and its desorptions mostly of weakly bound ones, near 200 K. The 55 free-energy barriers to desorption from metals were 22% off, mostly too high, which passes, but is no better than guessing one value for all (rev-vdW-DF2 was 30% off, mostly too low, and misses). Without Au and Ag r²SCAN+rVV10's error is 32%, which would miss. The 31 on bare oxides and graphite were 18% off, which passes (rev-vdW-DF2 was 29% off, and misses). The 20 prefactors of desorption were 1.5 decades off, mostly too high, which only just passes, but is no better than guessing one value for all. The 16 free-energy barriers to a first reaction on metals were 26% off, mostly too low, which misses (rev-vdW-DF2 was 26% off, mostly too low, and misses). The 14 free-energy barriers to a layer's decomposition on metals were 51% off, mostly too high, which misses, and is no better than guessing one value for all (rev-vdW-DF2 was 50% off, and misses). The worst was four times too high, in a perfect layer that left its fragments no free site, and 3 more layers gave no value. The 10 chances that a precursor reacts at a collision were 4.2 decades off, too high in 8, which misses, and is no better than guessing one value for all (rev-vdW-DF2 was 4.0 decades off, too high in 8, and misses). About half of those references are our estimates from the dose that saturates a face, whereas the calculation is for its best site. The 12 chances that H₂ or CH₄ reacts at a collision with a metal were 1.6 decades off, too high in 12, which passes (rev-vdW-DF2 was 1.0 decades off, too high in 10, and passes). The 43 full layers' densities were 27% off, which misses. On metals the outcome was right for 42 of 43 molecules that react on heating, and 18 of 27 that leave whole, which misses. Another 5 of its slowest cases hadn't ended. No rate was checked for a precursor of Mo, Ru or Hf, on a native oxide, or for any precursor on a layer. These are calculated steps on ideal slabs, and no forecast of whether or where a film grows, even where the methods agree. A rule that we built on such steps called 22 of 50 published cases of selective deposition rightly (44%), where always saying “no selectivity” gets 25."], "members": [{"member": "amorphous Al₂O₃ with 7.2 OH per nm²", "note": "The bound molecule comes within 2.5 Å of its periodic image, so its energy includes that contact.", "r²SCAN+rVV10": -1.18, "rev-vdW-DF2": -1.08, "optB88-vdW": -1.34, "HSE06-D3(BJ)": -1.28, "ωB97M-V": -1.23}, {"member": "amorphous HfO₂ with 6.7 OH per nm²", "r²SCAN+rVV10": -1.24, "rev-vdW-DF2": -1.08, "HSE06-D3(BJ)": -1.46, "ωB97M-V": -1.33}, {"member": "amorphous SiO₂ with 4.1 OH per nm²", "r²SCAN+rVV10": -1.04, "rev-vdW-DF2": -0.99, "optB88-vdW": -1.29, "HSE06-D3(BJ)": -1.16, "ωB97M-V": -1.05}, {"member": "amorphous Si₃N₄ with 4.3 NH₂ and 4.3 NH per nm²", "r²SCAN+rVV10": -0.86, "rev-vdW-DF2": -0.8, "optB88-vdW": -1.03, "HSE06-D3(BJ)": -1.02, "ωB97M-V": -0.9}, {"member": "bare Cu(111)", "note": "The bound molecule comes within 2.5 Å of its periodic image, so its energy includes that contact.", "r²SCAN+rVV10": -1.39, "rev-vdW-DF2": -1.09, "optB88-vdW": -1.22}, {"member": "bare Mo(110)", "r²SCAN+rVV10": -2.26, "rev-vdW-DF2": -2.03, "optB88-vdW": -2.06}, {"member": "bare Ru(0001)", "r²SCAN+rVV10": -2.33, "rev-vdW-DF2": -1.97, "optB88-vdW": -1.95}, {"member": "bare TiN(100)", "note": "The bound molecule comes within 2.3 Å of its periodic image, so its energy includes that contact.", "r²SCAN+rVV10": -1.31, "rev-vdW-DF2": -1.12, "optB88-vdW": -1.32}, {"member": "bare W(110)", "r²SCAN+rVV10": -2.35, "rev-vdW-DF2": -2.02, "optB88-vdW": -2.01}, {"member": "methylated amorphous SiO₂ (a model of SiOCH), with 2.8 Si–CH₃ and 1.4 OH per nm²", "r²SCAN+rVV10": -0.87, "rev-vdW-DF2": -0.82, "optB88-vdW": -1.12, "HSE06-D3(BJ)": -0.99, "ωB97M-V": -0.92}]}, {"quantity": "the energy of the fastest reaction's top, from the reactants, in eV", "methods_and_checks": ["Plane-wave PAW DFT on slabs in the DFT code. Learned potentials proposed the structures, r²SCAN+rVV10 converged them, and any other method is a single point on those. Energies have no zero-point terms. The fastest of the searched reactions is taken for each member, by transition-state theory at 250 °C and 10 Pa, so its sort can change along the series. No rate can exceed the gas's collisions with a site. A star marks what is bound to the surface, and an amorphous face is one small patch, whose sites may not be typical. A product can fall back until its by-product leaves, or until a further step uses it up, which is assumed to take a second. An H atom that splits off an arriving molecule on a metal is assumed not to return. This method's transition states missed our check against measurements: r²SCAN+rVV10 put 18 of 19, mostly of small molecules on silicon and metals, lower against the gas than experiments do, and was off by 0.38 eV on average (76% of their mean size, or 3.7 decades in a rate at 250 °C), and rev-vdW-DF2 by 0.30 eV (59%). A second check judged r²SCAN+rVV10's mean errors by pass marks that we fixed beforehand. Its measurements are mostly of small molecules, and its desorptions mostly of weakly bound ones, near 200 K. The 55 free-energy barriers to desorption from metals were 22% off, mostly too high, which passes, but is no better than guessing one value for all (rev-vdW-DF2 was 30% off, mostly too low, and misses). Without Au and Ag r²SCAN+rVV10's error is 32%, which would miss. The 31 on bare oxides and graphite were 18% off, which passes (rev-vdW-DF2 was 29% off, and misses). The 20 prefactors of desorption were 1.5 decades off, mostly too high, which only just passes, but is no better than guessing one value for all. The 16 free-energy barriers to a first reaction on metals were 26% off, mostly too low, which misses (rev-vdW-DF2 was 26% off, mostly too low, and misses). The 14 free-energy barriers to a layer's decomposition on metals were 51% off, mostly too high, which misses, and is no better than guessing one value for all (rev-vdW-DF2 was 50% off, and misses). The worst was four times too high, in a perfect layer that left its fragments no free site, and 3 more layers gave no value. The 10 chances that a precursor reacts at a collision were 4.2 decades off, too high in 8, which misses, and is no better than guessing one value for all (rev-vdW-DF2 was 4.0 decades off, too high in 8, and misses). About half of those references are our estimates from the dose that saturates a face, whereas the calculation is for its best site. The 12 chances that H₂ or CH₄ reacts at a collision with a metal were 1.6 decades off, too high in 12, which passes (rev-vdW-DF2 was 1.0 decades off, too high in 10, and passes). The 43 full layers' densities were 27% off, which misses. On metals the outcome was right for 42 of 43 molecules that react on heating, and 18 of 27 that leave whole, which misses. Another 5 of its slowest cases hadn't ended. No rate was checked for a precursor of Mo, Ru or Hf, on a native oxide, or for any precursor on a layer. These are calculated steps on ideal slabs, and no forecast of whether or where a film grows, even where the methods agree. A rule that we built on such steps called 22 of 50 published cases of selective deposition rightly (44%), where always saying “no selectivity” gets 25."], "members": [{"member": "amorphous Al₂O₃ with 7.2 OH per nm²", "note": "OH* + HexSH → C₆H₁₃S* + H₂O. Its top is the highest structure on the lowest way through all that DFT's search calculated, and may be no true saddle. Another reaction is quicker, but mostly turns back (HexSH → C₆H₁₃S* + H*, by S–H scission). The bound molecule comes within 2.5 Å of its periodic image, so its energy includes that contact.", "r²SCAN+rVV10": -0.27, "rev-vdW-DF2": -0.16, "optB88-vdW": -0.34, "HSE06-D3(BJ)": -0.34, "ωB97M-V": -0.17}, {"member": "amorphous HfO₂ with 6.7 OH per nm²", "note": "OH* + HexSH → C₆H₁₃S* + H₂O. Its top is the highest structure on the lowest way through all that DFT's search calculated, and may be no true saddle. In r²SCAN+rVV10 its products lie 0.52 eV above that top, which can matter more to its rate.", "r²SCAN+rVV10": -0.9, "rev-vdW-DF2": -0.68, "optB88-vdW": -0.9, "HSE06-D3(BJ)": -1.04, "ωB97M-V": -0.74}, {"member": "amorphous SiO₂ with 4.1 OH per nm²", "note": "OH* + HexSH → C₆H₁₃S* + H₂O.", "r²SCAN+rVV10": 0.49, "rev-vdW-DF2": 0.43, "optB88-vdW": 0.19, "HSE06-D3(BJ)": 0.35, "ωB97M-V": 0.54}, {"member": "amorphous Si₃N₄ with 4.3 NH₂ and 4.3 NH per nm²", "note": "NH₂* + HexSH → C₆H₁₃S* + NH₃. Another reaction is quicker, but mostly turns back (HexSH → C₆H₁₃S* + H*, by S–H scission, opening one of the face's Si–N bonds).", "r²SCAN+rVV10": 0.12, "rev-vdW-DF2": 0.12, "optB88-vdW": -0.05, "HSE06-D3(BJ)": -0.04, "ωB97M-V": 0.11}, {"member": "bare Cu(111)", "note": "HexSH → C₆H₁₃S* + H*, by S–H scission. The bound molecule comes within 2.5 Å of its periodic image, so its energy includes that contact.", "r²SCAN+rVV10": -0.98, "rev-vdW-DF2": -0.62, "optB88-vdW": -0.68}, {"member": "bare Mo(110)", "note": "HexSH → C₆H₁₃S* + H*, by S–H scission. A path with no barrier was found."}, {"member": "bare Ru(0001)", "note": "HexSH → C₆H₁₃S* + H*. A path with no barrier was found."}, {"member": "bare TiN(100)", "note": "HexSH → C₆H₁₃S* + H*, by S–H scission, on the face's metal atoms. The bound molecule comes within 2.3 Å of its periodic image, so its energy includes that contact.", "r²SCAN+rVV10": -0.73, "rev-vdW-DF2": -0.5, "optB88-vdW": -0.71}, {"member": "bare W(110)", "note": "HexSH → C₆H₁₃S* + H*, by S–H scission. A path with no barrier was found."}, {"member": "methylated amorphous SiO₂ (a model of SiOCH), with 2.8 Si–CH₃ and 1.4 OH per nm²", "note": "OH* + HexSH → C₆H₁₃S* + H₂O.", "r²SCAN+rVV10": 0.83, "rev-vdW-DF2": 0.82, "optB88-vdW": 0.67, "HSE06-D3(BJ)": 0.76, "ωB97M-V": 0.94}], "agreement": {"margin": 0.03, "all methods": {"on_each_member's_sign": {"agree": 6, "disagree": 1}, "on_each_pair's_order": {"agree": 19, "disagree": 1, "too_close_to_tell": 1}}, "rev-vdW-DF2 against r²SCAN+rVV10": {"on_each_member's_sign": {"agree": 7, "disagree": 0}, "on_each_pair's_order": {"agree": 20, "disagree": 1}, "mean_difference": 0.121, "mean_absolute_difference_as_percent_of_the_mean_size": 22.9, "mean_absolute_difference_in_changes_between_members_as_percent_of_their_mean_size": 21.6}, "optB88-vdW against r²SCAN+rVV10": {"on_each_member's_sign": {"agree": 6, "disagree": 1}, "on_each_pair's_order": {"agree": 19, "disagree": 1, "too_close_to_tell": 1}, "mean_difference": -0.0543, "mean_absolute_difference_as_percent_of_the_mean_size": 23.6, "mean_absolute_difference_in_changes_between_members_as_percent_of_their_mean_size": 25.8}, "HSE06-D3(BJ) against r²SCAN+rVV10": {"on_each_member's_sign": {"agree": 4, "disagree": 1}, "on_each_pair's_order": {"agree": 10, "disagree": 0}, "mean_difference": -0.116, "mean_absolute_difference_as_percent_of_the_mean_size": 22.2, "mean_absolute_difference_in_changes_between_members_as_percent_of_their_mean_size": 5.9}, "ωB97M-V against r²SCAN+rVV10": {"on_each_member's_sign": {"agree": 5, "disagree": 0}, "on_each_pair's_order": {"agree": 10, "disagree": 0}, "mean_difference": 0.082, "mean_absolute_difference_as_percent_of_the_mean_size": 16.5, "mean_absolute_difference_in_changes_between_members_as_percent_of_their_mean_size": 9.5}}}, {"quantity": "the fastest reaction's barrier from the bound molecule, in eV", "methods_and_checks": ["Plane-wave PAW DFT on slabs in the DFT code. Learned potentials proposed the structures, r²SCAN+rVV10 converged them, and any other method is a single point on those. Energies have no zero-point terms. The fastest of the searched reactions is taken for each member, by transition-state theory at 250 °C and 10 Pa, so its sort can change along the series. No rate can exceed the gas's collisions with a site. A star marks what is bound to the surface, and an amorphous face is one small patch, whose sites may not be typical. A product can fall back until its by-product leaves, or until a further step uses it up, which is assumed to take a second. An H atom that splits off an arriving molecule on a metal is assumed not to return. This method's transition states missed our check against measurements: r²SCAN+rVV10 put 18 of 19, mostly of small molecules on silicon and metals, lower against the gas than experiments do, and was off by 0.38 eV on average (76% of their mean size, or 3.7 decades in a rate at 250 °C), and rev-vdW-DF2 by 0.30 eV (59%). A second check judged r²SCAN+rVV10's mean errors by pass marks that we fixed beforehand. Its measurements are mostly of small molecules, and its desorptions mostly of weakly bound ones, near 200 K. The 55 free-energy barriers to desorption from metals were 22% off, mostly too high, which passes, but is no better than guessing one value for all (rev-vdW-DF2 was 30% off, mostly too low, and misses). Without Au and Ag r²SCAN+rVV10's error is 32%, which would miss. The 31 on bare oxides and graphite were 18% off, which passes (rev-vdW-DF2 was 29% off, and misses). The 20 prefactors of desorption were 1.5 decades off, mostly too high, which only just passes, but is no better than guessing one value for all. The 16 free-energy barriers to a first reaction on metals were 26% off, mostly too low, which misses (rev-vdW-DF2 was 26% off, mostly too low, and misses). The 14 free-energy barriers to a layer's decomposition on metals were 51% off, mostly too high, which misses, and is no better than guessing one value for all (rev-vdW-DF2 was 50% off, and misses). The worst was four times too high, in a perfect layer that left its fragments no free site, and 3 more layers gave no value. The 10 chances that a precursor reacts at a collision were 4.2 decades off, too high in 8, which misses, and is no better than guessing one value for all (rev-vdW-DF2 was 4.0 decades off, too high in 8, and misses). About half of those references are our estimates from the dose that saturates a face, whereas the calculation is for its best site. The 12 chances that H₂ or CH₄ reacts at a collision with a metal were 1.6 decades off, too high in 12, which passes (rev-vdW-DF2 was 1.0 decades off, too high in 10, and passes). The 43 full layers' densities were 27% off, which misses. On metals the outcome was right for 42 of 43 molecules that react on heating, and 18 of 27 that leave whole, which misses. Another 5 of its slowest cases hadn't ended. No rate was checked for a precursor of Mo, Ru or Hf, on a native oxide, or for any precursor on a layer. These are calculated steps on ideal slabs, and no forecast of whether or where a film grows, even where the methods agree. A rule that we built on such steps called 22 of 50 published cases of selective deposition rightly (44%), where always saying “no selectivity” gets 25."], "members": [{"member": "amorphous Al₂O₃ with 7.2 OH per nm²", "note": "OH* + HexSH → C₆H₁₃S* + H₂O. Its top is the highest structure on the lowest way through all that DFT's search calculated, and may be no true saddle. Another reaction is quicker, but mostly turns back (HexSH → C₆H₁₃S* + H*, by S–H scission). The bound molecule comes within 2.5 Å of its periodic image, so its energy includes that contact.", "rev-vdW-DF2": 0.92, "optB88-vdW": 1.0, "HSE06-D3(BJ)": 0.94, "ωB97M-V": 1.05}, {"member": "amorphous HfO₂ with 6.7 OH per nm²", "note": "OH* + HexSH → C₆H₁₃S* + H₂O. Its top is the highest structure on the lowest way through all that DFT's search calculated, and may be no true saddle. In r²SCAN+rVV10 its products lie 0.52 eV above that top, which can matter more to its rate.", "r²SCAN+rVV10": 0.34, "rev-vdW-DF2": 0.4, "optB88-vdW": 0.47, "HSE06-D3(BJ)": 0.41, "ωB97M-V": 0.59}, {"member": "amorphous SiO₂ with 4.1 OH per nm²", "note": "OH* + HexSH → C₆H₁₃S* + H₂O.", "r²SCAN+rVV10": 1.53, "rev-vdW-DF2": 1.42, "optB88-vdW": 1.48, "HSE06-D3(BJ)": 1.52, "ωB97M-V": 1.59}, {"member": "amorphous Si₃N₄ with 4.3 NH₂ and 4.3 NH per nm²", "note": "NH₂* + HexSH → C₆H₁₃S* + NH₃. Another reaction is quicker, but mostly turns back (HexSH → C₆H₁₃S* + H*, by S–H scission, opening one of the face's Si–N bonds).", "r²SCAN+rVV10": 0.98, "rev-vdW-DF2": 0.93, "optB88-vdW": 0.98, "HSE06-D3(BJ)": 0.98, "ωB97M-V": 1.01}, {"member": "bare Cu(111)", "note": "HexSH → C₆H₁₃S* + H*, by S–H scission. The bound molecule comes within 2.5 Å of its periodic image, so its energy includes that contact.", "r²SCAN+rVV10": 0.41, "rev-vdW-DF2": 0.47, "optB88-vdW": 0.54}, {"member": "bare TiN(100)", "note": "HexSH → C₆H₁₃S* + H*, by S–H scission, on the face's metal atoms. The bound molecule comes within 2.3 Å of its periodic image, so its energy includes that contact.", "r²SCAN+rVV10": 0.57, "rev-vdW-DF2": 0.62, "optB88-vdW": 0.61}, {"member": "methylated amorphous SiO₂ (a model of SiOCH), with 2.8 Si–CH₃ and 1.4 OH per nm²", "note": "OH* + HexSH → C₆H₁₃S* + H₂O.", "r²SCAN+rVV10": 1.69, "rev-vdW-DF2": 1.63, "optB88-vdW": 1.79, "HSE06-D3(BJ)": 1.75, "ωB97M-V": 1.86}]}, {"quantity": "the fastest reaction's effective free-energy barrier G at 250 °C and 10 Pa, in eV, such that its rate for a site is (kT/h) exp(−G/kT)", "methods_and_checks": ["Plane-wave PAW DFT on slabs in the DFT code. Learned potentials proposed the structures, r²SCAN+rVV10 converged them, and any other method is a single point on those. Energies have no zero-point terms. The fastest of the searched reactions is taken for each member, by transition-state theory at 250 °C and 10 Pa, so its sort can change along the series. No rate can exceed the gas's collisions with a site. A star marks what is bound to the surface, and an amorphous face is one small patch, whose sites may not be typical. A product can fall back until its by-product leaves, or until a further step uses it up, which is assumed to take a second. An H atom that splits off an arriving molecule on a metal is assumed not to return. This method's transition states missed our check against measurements: r²SCAN+rVV10 put 18 of 19, mostly of small molecules on silicon and metals, lower against the gas than experiments do, and was off by 0.38 eV on average (76% of their mean size, or 3.7 decades in a rate at 250 °C), and rev-vdW-DF2 by 0.30 eV (59%). A second check judged r²SCAN+rVV10's mean errors by pass marks that we fixed beforehand. Its measurements are mostly of small molecules, and its desorptions mostly of weakly bound ones, near 200 K. The 55 free-energy barriers to desorption from metals were 22% off, mostly too high, which passes, but is no better than guessing one value for all (rev-vdW-DF2 was 30% off, mostly too low, and misses). Without Au and Ag r²SCAN+rVV10's error is 32%, which would miss. The 31 on bare oxides and graphite were 18% off, which passes (rev-vdW-DF2 was 29% off, and misses). The 20 prefactors of desorption were 1.5 decades off, mostly too high, which only just passes, but is no better than guessing one value for all. The 16 free-energy barriers to a first reaction on metals were 26% off, mostly too low, which misses (rev-vdW-DF2 was 26% off, mostly too low, and misses). The 14 free-energy barriers to a layer's decomposition on metals were 51% off, mostly too high, which misses, and is no better than guessing one value for all (rev-vdW-DF2 was 50% off, and misses). The worst was four times too high, in a perfect layer that left its fragments no free site, and 3 more layers gave no value. The 10 chances that a precursor reacts at a collision were 4.2 decades off, too high in 8, which misses, and is no better than guessing one value for all (rev-vdW-DF2 was 4.0 decades off, too high in 8, and misses). About half of those references are our estimates from the dose that saturates a face, whereas the calculation is for its best site. The 12 chances that H₂ or CH₄ reacts at a collision with a metal were 1.6 decades off, too high in 12, which passes (rev-vdW-DF2 was 1.0 decades off, too high in 10, and passes). The 43 full layers' densities were 27% off, which misses. On metals the outcome was right for 42 of 43 molecules that react on heating, and 18 of 27 that leave whole, which misses. Another 5 of its slowest cases hadn't ended. No rate was checked for a precursor of Mo, Ru or Hf, on a native oxide, or for any precursor on a layer. These are calculated steps on ideal slabs, and no forecast of whether or where a film grows, even where the methods agree. A rule that we built on such steps called 22 of 50 published cases of selective deposition rightly (44%), where always saying “no selectivity” gets 25."], "members": [{"member": "amorphous Al₂O₃ with 7.2 OH per nm²", "note": "OH* + HexSH → C₆H₁₃S* + H₂O. Its top is the highest structure on the lowest way through all that DFT's search calculated, and may be no true saddle. Another reaction is quicker, but mostly turns back (HexSH → C₆H₁₃S* + H*, by S–H scission). In r²SCAN+rVV10 that rate is 10^-0.1 s⁻¹. The bound molecule comes within 2.5 Å of its periodic image, so its energy includes that contact.", "rev-vdW-DF2": 1.48, "optB88-vdW": 1.29, "HSE06-D3(BJ)": 1.29, "ωB97M-V": 1.46}, {"member": "amorphous HfO₂ with 6.7 OH per nm²", "note": "OH* + HexSH → C₆H₁₃S* + H₂O. Its top is the highest structure on the lowest way through all that DFT's search calculated, and may be no true saddle. In r²SCAN+rVV10 its products lie 0.52 eV above that top, which can matter more to its rate. In r²SCAN+rVV10 that rate is 10^4.2 s⁻¹.", "rev-vdW-DF2": 0.98, "HSE06-D3(BJ)": 0.9}, {"member": "amorphous SiO₂ with 4.1 OH per nm²", "note": "OH* + HexSH → C₆H₁₃S* + H₂O. In r²SCAN+rVV10 that rate is 10^-7.7 s⁻¹.", "r²SCAN+rVV10": 2.15, "rev-vdW-DF2": 2.1, "optB88-vdW": 1.86, "HSE06-D3(BJ)": 2.02, "ωB97M-V": 2.2}, {"member": "amorphous Si₃N₄ with 4.3 NH₂ and 4.3 NH per nm²", "note": "NH₂* + HexSH → C₆H₁₃S* + NH₃. Another reaction is quicker, but mostly turns back (HexSH → C₆H₁₃S* + H*, by S–H scission, opening one of the face's Si–N bonds). In r²SCAN+rVV10 that rate is 10^-4.7 s⁻¹.", "r²SCAN+rVV10": 1.84, "rev-vdW-DF2": 1.85, "optB88-vdW": 1.67, "HSE06-D3(BJ)": 1.69, "ωB97M-V": 1.83}, {"member": "bare Cu(111)", "note": "HexSH → C₆H₁₃S* + H*, by S–H scission. In r²SCAN+rVV10 that rate is 10^4.3 s⁻¹. The bound molecule comes within 2.5 Å of its periodic image, so its energy includes that contact.", "r²SCAN+rVV10": 0.9, "optB88-vdW": 0.9}, {"member": "bare Mo(110)", "note": "HexSH → C₆H₁₃S* + H*, by S–H scission. A path with no barrier was found. In r²SCAN+rVV10 that rate is 10^4.3 s⁻¹. Even unreacted, the molecule stays bound for over a second.", "r²SCAN+rVV10": 0.9, "rev-vdW-DF2": 0.9, "optB88-vdW": 0.9}, {"member": "bare Ru(0001)", "note": "HexSH → C₆H₁₃S* + H*. A path with no barrier was found. In r²SCAN+rVV10 that rate is 10^4.3 s⁻¹. Even unreacted, the molecule stays bound for over a second.", "r²SCAN+rVV10": 0.9, "rev-vdW-DF2": 0.9, "optB88-vdW": 0.9}, {"member": "bare TiN(100)", "note": "HexSH → C₆H₁₃S* + H*, by S–H scission, on the face's metal atoms. In r²SCAN+rVV10 that rate is 10^4.3 s⁻¹. By r²SCAN+rVV10 at 250 °C its H could return within a second, so its rate holds only if that H is carried off. The bound molecule comes within 2.3 Å of its periodic image, so its energy includes that contact.", "rev-vdW-DF2": 0.99}, {"member": "bare W(110)", "note": "HexSH → C₆H₁₃S* + H*, by S–H scission. A path with no barrier was found. In r²SCAN+rVV10 that rate is 10^4.3 s⁻¹. Even unreacted, the molecule stays bound for over a second.", "r²SCAN+rVV10": 0.9, "rev-vdW-DF2": 0.9, "optB88-vdW": 0.9}, {"member": "methylated amorphous SiO₂ (a model of SiOCH), with 2.8 Si–CH₃ and 1.4 OH per nm²", "note": "OH* + HexSH → C₆H₁₃S* + H₂O. In r²SCAN+rVV10 that rate is 10^-10.1 s⁻¹.", "r²SCAN+rVV10": 2.4, "rev-vdW-DF2": 2.39, "optB88-vdW": 2.25, "HSE06-D3(BJ)": 2.34, "ωB97M-V": 2.51}]}]}